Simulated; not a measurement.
{"formula": "NaMn2InCl6", "space_group": "C2/c", "property": "relaxed structure and formation energy", "method": {"name": "r²SCAN+U+rVV10 (U = 1.7 eV on Mn)", "program": "dft", "known_error": "On oxides and halides with a U in our tests, it missed measured formation enthalpies by 0.03 eV per atom and volumes by 2% on average. Its competing phases and elements may have used any of our builds. Put on one zero, their energies agreed within 0.13 meV per atom in nine of ten, but about one magnetic run in fifty ended in another state."}, "notes": ["A learned potential took the relaxation's first steps, and DFT finished it. No distortion of lower symmetry was looked for, except any that an order of spins or orbitals brings, so the crystal may be unstable against one.", "The hull is built from a list of measured and predicted phases of these elements, in the same method. Most of those were relaxed by a learned potential and then loosely by DFT, which in a few left the potential's cell as it was.", "The energies of the metals with a U, and of O₂, F₂ and Cl₂, each have a shift that is fitted to measured formation enthalpies.", "A label such as Cl1 counts that element's sites, in the structure's order.", "The formation energy is relative to bcc Na, Mn's fitted energy, fcc In and Cl₂'s fitted energy.", "Our list of phases has no other structure of this formula, so none was compared.", "In our tests on five chlorides and bromides, the gap in r²SCAN with a U was up to 1.5 eV too narrow.", "r²SCAN+U+rVV10 can choose the wrong magnetic order, or give one to a crystal that really has none."], "caution": "Some of these results are doubtful; see the notes after them.", "structure": {"cell": {"a": 13.606, "b": 11.359, "c": 6.942, "beta": 99.76}, "sites": [["Na", "4e", 0, 0.1949, 0.25], ["Mn", "8f", 0.1684, 0.1427, 0.8593], ["In", "4e", 0, 0.5495, 0.25], ["Cl", "8f", 0.1034, 0.2705, 0.5914], ["Cl", "8f", 0.1535, 0.3322, 0.0806], ["Cl", "8f", 0.1307, 0.0348, 0.1449]], "relaxed_in": "r²SCAN+U+rVV10 (U = 1.7 eV on Mn)", "before_relaxation": {"source": "a calculated one from the Alexandria database", "space_group": "C2/c", "cell": {"a": 13.369, "b": 13.095, "c": 6.988, "beta": 98.67}, "sites": [["Na", "4e", 0, 0.2162, 0.25], ["Mn", "8f", 0.196, 0.0868, 0.7869], ["In", "4e", 0, 0.5983, 0.25], ["Cl", "8f", 0.1149, 0.2213, 0.6127], ["Cl", "8f", 0.1293, 0.3898, 0.1673], ["Cl", "8f", 0.1442, 0.0675, 0.1044]]}}, "values": {"formation_energy_eV_per_atom": -1.516, "energy_above_hull_meV_per_atom": 80, "band_gap_eV": 2.8, "gap_is_direct": false, "least_direct_gap_eV": 2.88, "density_g_per_cm3": 2.89, "volume_Å3_per_atom": 26.43, "magnetic_order": "antiferromagnetic", "kind_of_order_is_decided_in_this_method": true, "net_moment_μB_per_formula_unit": 0.0, "dimensions_of_bonding": 3, "is_polar": false, "nearest_neighbours_Å": {"Mn–Cl": 2.41, "Na–Cl": 2.68, "In–Cl": 2.81}, "neighbours": {"Na": "6 Cl (2 at 2.68, 2 at 2.73 and 2 at 3.00 Å)", "Mn": "5 Cl at 2.41 to 2.67 Å [MnCl₅ square pyramid]", "In": "4 Cl (2 at 2.81 and 2 at 3.13 Å) and 2 In at 3.65 Å [InCl₄, all to one side, with angles of 70, 74, 87 and 129°; 2 more Cl at 3.56 Å]", "Cl1": "1 Mn at 2.41 Å, 1 Na at 2.68 Å and 1 In at 2.81 Å", "Cl2": "2 Mn at 2.41 and 2.67 Å (91° apart), 1 Na at 3.00 Å and 1 In at 3.13 Å", "Cl3": "2 Mn at 2.46 and 2.51 Å and 1 Na at 2.73 Å"}, "shortest_distances_of_other_pairs_Å": {"Mn–Mn": 3.64, "Na–Mn": 3.88}, "lowest_mixture_of_other_formulas": [{"formula": "MnInCl3", "space_group": "Pnma", "share_of_atoms": 0.5, "formation_energy_eV_per_atom": -1.373, "structure_is_by_analogy": true}, {"formula": "MnCl2", "space_group": "R-3m", "share_of_atoms": 0.25, "formation_energy_eV_per_atom": -1.635, "structure_is_from": "the Materials Project"}, {"formula": "Na6MnCl8", "space_group": "Fm-3m", "share_of_atoms": 0.25, "formation_energy_eV_per_atom": -2.003, "structure_is_from": "the Materials Project"}], "energy_above_that_mixture_meV_per_atom": 80}, "notes_on_the_results": {"notes": ["The crystal's relaxation moved far from the starting structure.", "Through its 6 Cl, Na shares edges with 2 Mn and 2 In, and corners with 6 Mn. Through its 5 Cl, Mn shares edges with 1 Na, 1 Mn and 1 In, and corners with 3 Na, 2 Mn (Mn–Cl–Mn 146°) and 1 In. Through its 4 Cl, In shares edges with 2 Na and 2 Mn, and corners with 2 Mn.", "Occupations of the d shells' natural orbitals, out of 1 for each spin, with U = 1.7 eV on Mn: Mn, majority 1.00 × 3, 0.99 × 2 and minority 0.10, 0.07, 0.04, 0.03 × 2.", "The band gap is indirect, from Γ to the zone-boundary point k = (1, 0, 0). The least direct gap lies at a point near k = (0.49, 0, 0.03). Here k is in the reciprocal axes of the conventional cell."]}, "run_times": {"relaxation_and_ground_state": ["The learned potential PET-OMat, first guess at the structure, which DFT may not use (20 atoms): 11 s on 4 vCPUs (AMD EPYC).", "r²SCAN+U+rVV10 single point, 21 runs (spin-polarised): from 8 s (20 atoms, 24 k-points, light settings) to 69 s (20 atoms, 54 k-points, light settings) on 16 vCPUs (Intel Xeon), summing to 8.6 min.", "r²SCAN+U+rVV10 relaxation, 2 runs (20 atoms, 24 k-points, spin-polarised): 13 s (2 steps) and 57 s (16 steps) on 16 vCPUs (Intel Xeon).", "r²SCAN+U+rVV10 single point with band energies, 2 runs (20 atoms, 80 k-points, spin-polarised): 43 s (bands at 12 k-points) and 80 s (bands at 64 k-points) on 16 vCPUs (Intel Xeon).", "Together these used 3.2 vCPU-hours."]}}